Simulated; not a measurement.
{"series": "Core levels after adsorption of CO on bare oxides", "what_changes": "the oxide", "about": "These values are gathered from the members' own records, and the series may have further members that aren't given here. A pair of members is compared in the methods that have both. The methods disagree on it if two put it in opposite orders, each by more than any stated margin, and it's otherwise too close to tell if one is within that margin. Signs are counted likewise. A percentage is null where the mean size is within the margin. Agreement between methods doesn't show that they're right.", "quantities": [{"quantity": "shift from the substrate's own line, of a surface atom that the species has changed, in eV", "methods_and_checks": ["Plane-wave PAW DFT in VASP 6.6.1, as the difference of total energies with and without a core hole, corrected on a surface for the hole's periodic images. Each functional takes the same structure, which r²SCAN+rVV10 in our DFT code relaxed, mostly from a learned potential's proposal. Each element's binding energies are tied to one measured line, so the functionals' agreement on their size shows little, and it's their changes between members that test them. The runs have a frozen core, and on our test molecules r²SCAN's 2p shifts of Al, Si, P and S were on average 6 to 7% larger than all-electron PySCF's, by up to 0.6 eV, and some metals' were off by as large a share or more. A small shift whose initial- and final-state parts nearly cancel can be off by a larger one. A member with unlike atoms of an element gives the sort that its note names. Unless the quantity names an element, that atom can be of another element from one member to the next, as the one that binds comes first. Outside metals each face has its own zero, its vacuum level, so a change of binding energy between faces includes that of their potentials, and spectra wouldn't show it as it stands. Members can differ in their site and coverage, and their own records have the known errors."], "members": [{"member": "bare α-Al₂O₃(0001)", "note": "2p3/2 of surface Al bonded to 3 O, and to C of the species", "r²SCAN": 0.11, "HSE06": 0.18, "PBEsol": 0.19}, {"member": "bare anatase TiO₂(101)", "note": "2p3/2 of surface Ti bonded to 5 O, and to C of the species", "r²SCAN": -0.02, "HSE06": -0.07, "PBEsol": -0.02}, {"member": "bare monoclinic ZrO₂(-111)", "note": "3d5/2 of surface Zr bonded to 6 O, and to C of the species; its sort is unchecked against measurements", "r²SCAN": 0.19, "HSE06": 0.21, "PBEsol": 0.17}, {"member": "bare monoclinic HfO₂(-111)", "note": "4f7/2 of surface Hf bonded to 6 O, and to C of the species; its sort is unchecked against measurements", "r²SCAN": 0.26, "HSE06": 0.29, "PBEsol": 0.24}], "agreement": {"margin": 0.1, "all methods": {"on_each_member's_sign": {"agree": 3, "disagree": 0, "too_close_to_tell": 1}, "on_each_pair's_order": {"agree": 3, "disagree": 0, "too_close_to_tell": 3}}, "HSE06 against r²SCAN": {"on_each_member's_sign": {"agree": 3, "disagree": 0, "too_close_to_tell": 1}, "on_each_pair's_order": {"agree": 4, "disagree": 0, "too_close_to_tell": 2}, "mean_difference": 0.0175, "mean_absolute_difference_as_percent_of_the_mean_size": 29.3, "mean_absolute_difference_in_changes_between_members_as_percent_of_their_mean_size": 40.2}, "PBEsol against r²SCAN": {"on_each_member's_sign": {"agree": 3, "disagree": 0, "too_close_to_tell": 1}, "on_each_pair's_order": {"agree": 3, "disagree": 0, "too_close_to_tell": 3}, "mean_difference": 0.01, "mean_absolute_difference_as_percent_of_the_mean_size": 20.7, "mean_absolute_difference_in_changes_between_members_as_percent_of_their_mean_size": 34.8}}}, {"quantity": "C 1s binding energy from the clean face's vacuum level, in eV", "methods_and_checks": ["Plane-wave PAW DFT in VASP 6.6.1, as the difference of total energies with and without a core hole, corrected on a surface for the hole's periodic images. Each functional takes the same structure, which r²SCAN+rVV10 in our DFT code relaxed, mostly from a learned potential's proposal. Each element's binding energies are tied to one measured line, so the functionals' agreement on their size shows little, and it's their changes between members that test them. The runs have a frozen core, and on our test molecules r²SCAN's 2p shifts of Al, Si, P and S were on average 6 to 7% larger than all-electron PySCF's, by up to 0.6 eV, and some metals' were off by as large a share or more. A small shift whose initial- and final-state parts nearly cancel can be off by a larger one. A member with unlike atoms of an element gives the sort that its note names. Unless the quantity names an element, that atom can be of another element from one member to the next, as the one that binds comes first. Outside metals each face has its own zero, its vacuum level, so a change of binding energy between faces includes that of their potentials, and spectra wouldn't show it as it stands. Members can differ in their site and coverage, and their own records have the known errors."], "members": [{"member": "bare anatase TiO₂(101)", "note": "1s of C in CO, bonded to O, and to Ti of the surface; its own record has a doubt. Its energy was slow to settle, probably as electrons drifted into a level that the hole pulls down, so every functional's value may include some or all of that transfer. Its values, but for PBEsol's, are from a second start, which stops sooner, with less transfer of electrons, and where a transfer is real the first may be the better.", "r²SCAN": 294.3, "HSE06": 295.01, "PBEsol": 294.09}, {"member": "bare monoclinic ZrO₂(-111)", "note": "1s of C in CO, bonded to O, and to Zr of the surface; its own record has a doubt; its sort is unchecked against measurements. Its energy was slow to settle, probably as electrons drifted into a level that the hole pulls down, so every functional's value may include some or all of that transfer. Its values, but for PBEsol's, are from a second start, which stops sooner, with less transfer of electrons, and where a transfer is real the first may be the better.", "r²SCAN": 293.74, "HSE06": 294.51, "PBEsol": 293.56}, {"member": "bare monoclinic HfO₂(-111)", "note": "1s of C in CO, bonded to O, and to Hf of the surface; its own record has a doubt; its sort is unchecked against measurements. Its energy was slow to settle, probably as electrons drifted into a level that the hole pulls down, so every functional's value may include some or all of that transfer. Its values, but for PBEsol's, are from a second start, which stops sooner, with less transfer of electrons, and where a transfer is real the first may be the better.", "HSE06": 294.74, "PBEsol": 293.74}]}, {"quantity": "shift from free CO's C bonded to O, in eV", "methods_and_checks": ["Plane-wave PAW DFT in VASP 6.6.1, as the difference of total energies with and without a core hole, corrected on a surface for the hole's periodic images. Each functional takes the same structure, which r²SCAN+rVV10 in our DFT code relaxed, mostly from a learned potential's proposal. Each element's binding energies are tied to one measured line, so the functionals' agreement on their size shows little, and it's their changes between members that test them. The runs have a frozen core, and on our test molecules r²SCAN's 2p shifts of Al, Si, P and S were on average 6 to 7% larger than all-electron PySCF's, by up to 0.6 eV, and some metals' were off by as large a share or more. A small shift whose initial- and final-state parts nearly cancel can be off by a larger one. A member with unlike atoms of an element gives the sort that its note names. Unless the quantity names an element, that atom can be of another element from one member to the next, as the one that binds comes first. Outside metals each face has its own zero, its vacuum level, so a change of binding energy between faces includes that of their potentials, and spectra wouldn't show it as it stands. Members can differ in their site and coverage, and their own records have the known errors."], "members": [{"member": "bare anatase TiO₂(101)", "note": "1s of C in CO, bonded to O, and to Ti of the surface; counted from free CO's C bonded to O; its own record has a doubt. Its energy was slow to settle, probably as electrons drifted into a level that the hole pulls down, so every functional's value may include some or all of that transfer. Its values, but for PBEsol's, are from a second start, which stops sooner, with less transfer of electrons, and where a transfer is real the first may be the better.", "r²SCAN": -2.04, "HSE06": -1.51, "PBEsol": -2.3}, {"member": "bare monoclinic ZrO₂(-111)", "note": "1s of C in CO, bonded to O, and to Zr of the surface; counted from free CO's C bonded to O; its own record has a doubt; its sort is unchecked against measurements. Its energy was slow to settle, probably as electrons drifted into a level that the hole pulls down, so every functional's value may include some or all of that transfer. Its values, but for PBEsol's, are from a second start, which stops sooner, with less transfer of electrons, and where a transfer is real the first may be the better.", "r²SCAN": -2.6, "HSE06": -2.0, "PBEsol": -2.83}, {"member": "bare monoclinic HfO₂(-111)", "note": "1s of C in CO, bonded to O, and to Hf of the surface; counted from free CO's C bonded to O; its own record has a doubt; its sort is unchecked against measurements. Its energy was slow to settle, probably as electrons drifted into a level that the hole pulls down, so every functional's value may include some or all of that transfer. Its values, but for PBEsol's, are from a second start, which stops sooner, with less transfer of electrons, and where a transfer is real the first may be the better.", "HSE06": -1.78, "PBEsol": -2.65}]}, {"quantity": "O 1s binding energy from the clean face's vacuum level, in eV", "methods_and_checks": ["Plane-wave PAW DFT in VASP 6.6.1, as the difference of total energies with and without a core hole, corrected on a surface for the hole's periodic images. Each functional takes the same structure, which r²SCAN+rVV10 in our DFT code relaxed, mostly from a learned potential's proposal. Each element's binding energies are tied to one measured line, so the functionals' agreement on their size shows little, and it's their changes between members that test them. The runs have a frozen core, and on our test molecules r²SCAN's 2p shifts of Al, Si, P and S were on average 6 to 7% larger than all-electron PySCF's, by up to 0.6 eV, and some metals' were off by as large a share or more. A small shift whose initial- and final-state parts nearly cancel can be off by a larger one. A member with unlike atoms of an element gives the sort that its note names. Unless the quantity names an element, that atom can be of another element from one member to the next, as the one that binds comes first. Outside metals each face has its own zero, its vacuum level, so a change of binding energy between faces includes that of their potentials, and spectra wouldn't show it as it stands. Members can differ in their site and coverage, and their own records have the known errors."], "members": [{"member": "bare anatase TiO₂(101)", "note": "1s of O in CO, bonded to C; its own record has a doubt. Its energy was slow to settle, probably as electrons drifted into a level that the hole pulls down, so every functional's value may include some or all of that transfer.", "r²SCAN": 541.24, "HSE06": 541.54, "PBEsol": 541.12}, {"member": "bare monoclinic ZrO₂(-111)", "note": "1s of O in CO, bonded to C; its own record has a doubt; its sort is unchecked against measurements. Its energy was slow to settle, probably as electrons drifted into a level that the hole pulls down, so every functional's value may include some or all of that transfer.", "r²SCAN": 540.62, "HSE06": 540.96, "PBEsol": 540.49}, {"member": "bare monoclinic HfO₂(-111)", "note": "1s of O in CO, bonded to C; its own record has a doubt; its sort is unchecked against measurements. Its energy was slow to settle, probably as electrons drifted into a level that the hole pulls down, so every functional's value may include some or all of that transfer.", "r²SCAN": 540.75, "HSE06": 541.09, "PBEsol": 540.61}], "agreement": {"margin": 0.1, "all methods": {"on_each_member's_sign": {"agree": 3, "disagree": 0}, "on_each_pair's_order": {"agree": 3, "disagree": 0}}, "HSE06 against r²SCAN": {"on_each_member's_sign": {"agree": 3, "disagree": 0}, "on_each_pair's_order": {"agree": 3, "disagree": 0}, "mean_difference": 0.327, "mean_absolute_difference_as_percent_of_the_mean_size": 0.1, "mean_absolute_difference_in_changes_between_members_as_percent_of_their_mean_size": 6.5}, "PBEsol against r²SCAN": {"on_each_member's_sign": {"agree": 3, "disagree": 0}, "on_each_pair's_order": {"agree": 3, "disagree": 0}, "mean_difference": -0.13, "mean_absolute_difference_as_percent_of_the_mean_size": 0.0, "mean_absolute_difference_in_changes_between_members_as_percent_of_their_mean_size": 3.2}}}, {"quantity": "shift from free CO's O bonded to C, in eV", "methods_and_checks": ["Plane-wave PAW DFT in VASP 6.6.1, as the difference of total energies with and without a core hole, corrected on a surface for the hole's periodic images. Each functional takes the same structure, which r²SCAN+rVV10 in our DFT code relaxed, mostly from a learned potential's proposal. Each element's binding energies are tied to one measured line, so the functionals' agreement on their size shows little, and it's their changes between members that test them. The runs have a frozen core, and on our test molecules r²SCAN's 2p shifts of Al, Si, P and S were on average 6 to 7% larger than all-electron PySCF's, by up to 0.6 eV, and some metals' were off by as large a share or more. A small shift whose initial- and final-state parts nearly cancel can be off by a larger one. A member with unlike atoms of an element gives the sort that its note names. Unless the quantity names an element, that atom can be of another element from one member to the next, as the one that binds comes first. Outside metals each face has its own zero, its vacuum level, so a change of binding energy between faces includes that of their potentials, and spectra wouldn't show it as it stands. Members can differ in their site and coverage, and their own records have the known errors."], "members": [{"member": "bare anatase TiO₂(101)", "note": "1s of O in CO, bonded to C; counted from free CO's O bonded to C; its own record has a doubt. Its energy was slow to settle, probably as electrons drifted into a level that the hole pulls down, so every functional's value may include some or all of that transfer.", "r²SCAN": -1.41, "HSE06": -1.07, "PBEsol": -1.62}, {"member": "bare monoclinic ZrO₂(-111)", "note": "1s of O in CO, bonded to C; counted from free CO's O bonded to C; its own record has a doubt; its sort is unchecked against measurements. Its energy was slow to settle, probably as electrons drifted into a level that the hole pulls down, so every functional's value may include some or all of that transfer.", "r²SCAN": -2.03, "HSE06": -1.65, "PBEsol": -2.25}, {"member": "bare monoclinic HfO₂(-111)", "note": "1s of O in CO, bonded to C; counted from free CO's O bonded to C; its own record has a doubt; its sort is unchecked against measurements. Its energy was slow to settle, probably as electrons drifted into a level that the hole pulls down, so every functional's value may include some or all of that transfer.", "r²SCAN": -1.9, "HSE06": -1.52, "PBEsol": -2.13}], "agreement": {"margin": 0.1, "all methods": {"on_each_member's_sign": {"agree": 3, "disagree": 0}, "on_each_pair's_order": {"agree": 3, "disagree": 0}}, "HSE06 against r²SCAN": {"on_each_member's_sign": {"agree": 3, "disagree": 0}, "on_each_pair's_order": {"agree": 3, "disagree": 0}, "mean_difference": 0.367, "mean_absolute_difference_as_percent_of_the_mean_size": 20.6, "mean_absolute_difference_in_changes_between_members_as_percent_of_their_mean_size": 6.5}, "PBEsol against r²SCAN": {"on_each_member's_sign": {"agree": 3, "disagree": 0}, "on_each_pair's_order": {"agree": 3, "disagree": 0}, "mean_difference": -0.22, "mean_absolute_difference_as_percent_of_the_mean_size": 12.4, "mean_absolute_difference_in_changes_between_members_as_percent_of_their_mean_size": 3.2}}}]}